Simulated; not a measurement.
{"fragment": "Ru(cod)(CO)2", "formula": "RuC10H12O2", "abbreviations": {"cod": "1,5-cyclooctadiene, C8H12"}, "face": "Ru(0001)", "about": "Part of a network of reactions for the thermal atomic layer deposition of Ru on itself. The slab was cut from the crystal at rev-vdW-DF2's lattice (a = 2.711, c = 4.276 Å), and is 6.4 Å thick, with its lowest 50% of atoms held. In rev-vdW-DF2's tests of this slab with Cl, CO and an adatom, a finer k-mesh than the energies' moved an energy of adsorption by up to 0.01 eV (0.5%), a wider cell (where the site was the same) by 0.01 eV (0.6%), and more held layers by 0.07 eV (3.3%), where the percentages are of those energies' mean size.", "method": "Plane-wave PAW DFT. rev-vdW-DF2 made the structures and vibrations, from starts that learned potentials proposed, and r²SCAN+rVV10, optB88-vdW and RPBE are single points on those structures. optB88-vdW is close kin to rev-vdW-DF2, so their agreement shows little, and RPBE has no dispersion, so it binds large fragments too weakly. A star marks what is adsorbed. Each fragment is alone in its cell on a clean face, where a film that grows is crowded and rough. Energies are electronic, with no zero-point energy unless they say so. The slab is Ru100, with its lowest 50 atoms held, in a cell of 1.59 nm² by 25 Å, with a dipole correction. Its k-mesh is 2×2 shifted for structures and 3×3 shifted for energies, which are extrapolated from a Gaussian smearing of 0.2 eV. Each energy had a search for lower electronic states. rev-vdW-DF2's also tested for a magnet, and the other methods have spin only where it found one. Free molecules and solids were relaxed in rev-vdW-DF2 too, in cells and meshes of their own, and each method has one cutoff for them and the slab. Atoms count as bonded within 1.22 times the sum of their covalent radii plus 0.1 Å, and hollows of different stacking aren't told apart. Wavenumbers are with the slab held still, so by the reduced mass the stretch of a bond to one of its atoms is too low, by up to about half where that atom is much the lighter.", "search": "The learned potential PET-MAD relaxed 112 starts, which were made by docking it at random sites. It then tried 96 changes to the lowest. Another learned potential relaxed 144 more starts. DFT relaxed 5 of the proposed structures.", "known_errors": ["Against 9 binding energies of H, O and small molecules on Ru, Rh and Ir, derived from measurements, the mean absolute error was 0.33 eV (29% of the mean size) in rev-vdW-DF2, 0.49 (43%) in r²SCAN+rVV10, 0.33 (29%) in optB88-vdW and 0.29 (25%) in RPBE. In rev-vdW-DF2, all of them were too strong. RPBE's error is mostly that of NH₃ and two alkanes, which it binds too weakly or not at all. In rev-vdW-DF2, 7 differences between them of over 0.2 eV (0.61 on average) were 25% off, and 100% had the right sign. So rev-vdW-DF2 missed our pass mark (0.2 eV and 25%, with differences under 50% off and 85% right in sign). Trends between faces are barely tested. No measured case had a halogen, a precursor or a large ligand, or was on Mo or a compound.", "In all 26 whole reactions that were checked against tabulated enthalpies (of metal halides, carbonyls and RuO₄), all four methods put the way from the gaseous precursor to the film too far uphill, by a mean 1.6 to 1.9 eV a molecule (47% to 57% of the mean size). Their spread doesn't show this error, and how it's shared among the steps is unknown.", "A random 75 early fragments were searched again, about three times as hard and from another seed. In rev-vdW-DF2 that found a state over 0.1 eV lower (3% of a mean formation energy) in 6 of them, by at most 0.8 eV. The larger ones among them had had about 50 to 65 starts on PET-MAD, where later ones have 112."], "first_starts_that_became_something_else_on_PET-MAD": {"Ru(cod)(CO)* + CO*": 6, "Ru(cyclo[CCH2CH2CHCHCH2CH2CH])(CO)2* + H*": 5, "Ru(CH2CHCHCH2CH2CH(CHCH2)CO)(CO)*": 1, "Ru(CH2CHCHCH2CH2CH)(CH2CH)(CO)* + CO*": 1, "others": 2}, "formation_energy_eV": {"reaction": "Ru(solid) + 10 CH4(g) + 2 H2O(g) → Ru(cod)(CO)2* + 16 H2(g)", "rev-vdW-DF2": 8.62, "r²SCAN+rVV10": 9.61, "optB88-vdW": 8.5, "RPBE": 12.24, "range": "3.74 eV, 38% of their mean size (1.11 eV without RPBE)", "signs": "agree"}, "in_rev-vdW-DF2": {"bonded": "Ru to 3 Ru; C to 3 Ru (×2); O to 1 Ru (×2)", "bonds_to_the_slab_Å": {"Ru1–Ru(s)": [2.62, 2.66, 3.02], "C22–Ru(s)": [2.1, 2.4, 2.42], "O23–Ru(s)": [2.23], "C24–Ru(s)": [2.11, 2.13, 2.37], "O25–Ru(s)": [2.15]}, "own_bonds_Å": {"Ru1–C2": 2.24, "Ru1–C4": 2.25, "C2–C4": 1.41, "C4–C6": 1.52, "C6–C9": 1.54, "Ru1–C12": 2.27, "C9–C12": 1.51, "Ru1–C14": 2.28, "C12–C14": 1.4, "C14–C16": 1.52, "C2–C19": 1.51, "C16–C19": 1.54, "Ru1–C22": 1.99, "C22–O23": 1.24, "Ru1–C24": 2.06, "C24–O25": 1.27}, "bader_charge_e": -0.81, "bader_charges_e": {"Ru1": 0.56, "C2": -0.09, "C4": -0.11, "C6": 0.05, "C9": 0.05, "C12": -0.12, "C14": -0.11, "C16": 0.06, "C19": 0.06, "C22": 0.47, "O23": -1.09, "C24": 0.32, "O25": -1.06}, "work_function_eV": {"clean": 5.29, "with_it": 4.58}, "d_band_centre_of_the_bonded_atoms_when_clean_eV": -1.46, "largest_move_of_a_slab_atom_Å": 0.13, "wavenumbers_cm-1": "44 57 66 93 110 135 152 168 173 189 230 273 282 289 302 320 335 346 359 394 399 410 448 472 488 515 540 676 677 766 784 810 826 846 859 875 952 959 981 989 1000 1058 1081 1144 1165 1176 1207 1219 1232 1284 1288 1314 1321 1326 1360 1366 1416 1422 1436 1440 1464 1469 1477 2893 2897 2945 2951 2955 2959 2978 2989 2998 3014 3036 3069", "poses_and_their_eV_above_it_on_the_structures_mesh": [["Ru to 3 Ru; C to 3 Ru (×2); O to 1 Ru (×2)", 0.0], ["Ru to 3 Ru; C to 3 Ru (×2); O to 1 Ru (×2)", 0.09], ["Ru to 3 Ru; C to 1 Ru (×2); H to 1 Ru; C to 3 Ru", 0.16], ["Ru to 3 Ru; C to 3 Ru (×2); O to 1 Ru (×2)", 0.28]], "structure_Å": "Ru1 0.00 0.00 2.22; C2 -0.45 1.02 4.17; H3 -0.77 2.03 3.88; C4 0.94 0.76 4.11; H5 1.57 1.61 3.82; C6 1.66 -0.31 4.91; H7 1.13 -0.49 5.86; H8 2.65 0.08 5.19; C9 1.84 -1.62 4.13; H10 2.74 -1.55 3.50; H11 2.01 -2.47 4.81; C12 0.67 -1.92 3.23; H13 0.87 -2.66 2.44; C14 -0.68 -1.71 3.55; H15 -1.40 -2.24 2.92; C16 -1.21 -1.28 4.91; H17 -2.17 -1.80 5.09; H18 -0.53 -1.62 5.70; C19 -1.43 0.24 4.99; H20 -1.39 0.58 6.05; H21 -2.44 0.48 4.63; C22 -1.91 0.25 1.72; O23 -2.92 0.81 2.18; C24 0.74 1.81 1.55; O25 0.84 2.96 2.07; Ru(s) -1.85 -1.10 0.11; Ru(s) 0.86 -1.19 0.00; Ru(s) -0.58 1.25 0.00; Ru(s) -3.31 1.25 0.03; Ru(s) 0.81 3.63 0.03; Ru(s) 2.17 1.18 0.10"}, "run_times": ["a search for a fragment's poses with the learned potential PET-MAD (125 atoms): 1,151 s on 16 vCPUs (Intel Xeon).", "relaxations with a learned potential, and not DFT (125 atoms): 38 s on one shared H100.", "rev-vdW-DF2 relaxation of a slab, 6 runs (100 to 125 atoms): 82 to 4,016 s each on 16 vCPUs (AMD EPYC, Intel Xeon).", "rev-vdW-DF2 single point on a slab, with a search for lower electronic states, 2 runs (100 atoms): 47 to 779 s each on 16 vCPUs (AMD EPYC).", "r²SCAN+rVV10 single point on a slab, with a search for lower electronic states, 2 runs (100 to 125 atoms): 266 to 841 s each on 16 vCPUs (AMD EPYC, Intel Xeon).", "optB88-vdW single point on a slab, with a search for lower electronic states, 2 runs (100 to 125 atoms): 78 to 138 s each on 16 vCPUs (AMD EPYC).", "RPBE single point on a slab, with a search for lower electronic states, 2 runs (100 to 125 atoms): 54 to 185 s each on 16 vCPUs (AMD EPYC, Intel Xeon).", "a run of the DFT code that needed more memory (125 atoms): 3,399 s on 16 vCPUs (Intel Xeon).", "rev-vdW-DF2 single point on a slab, with a search for lower electronic states (125 atoms): 461 s on 32 vCPUs (AMD EPYC).", "rev-vdW-DF2 force constants of an adsorbate by finite differences in the DFT code, 5 runs (125 atoms): 1,605 to 2,955 s each on 16 vCPUs (AMD EPYC, Intel Xeon)."]}